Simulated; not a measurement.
{"title": "Br₂ splitting its Br–Br bond, from starts over InBr₂ and As, on bare InAs(110) (after 2 Br₂)", "sort": "a cation's further halogenation", "process": "chemical etching, by neutral molecules or atoms in a vacuum, with no ions, light or solvent", "equation": "*InBr₂ + Br₂(g) → *InBr₂–Br + Br (on 1 As), where Br65 is shared with In53", "notation": "A star marks an atom that is bound to the rest of the solid, a dot a dangling bond, and (g) one molecule or atom in the gas. A cation is written with every halogen that touches it, shared ones included, and without its other anions, so that isn't its valence.", "surface": "bare InAs(110). The surface had already been through *In + *As + Br₂(g) → *In–Br + *As–Br. Then came *InBr + *As + Br₂(g) → *InBr–Br + *As–Br. Each earlier step gave the lowest such product that a search found, whatever its barrier. A freer search of one of those steps ended with another bond broken, and the search for this step didn't start from that form, whatever its energy.", "molecules": ["Br₂, bromine"], "series": [{"series": "A molecule parts over two of the surface's atoms (the etchant: Br₂; the proton's relay: none; the earlier steps: 2 × Br₂ on one cation; the atoms to which its halves are drawn: a cation and As)", "what_changes": "the surface and its site", "here": "bare InAs(110); In and As"}, {"series": "A molecule parts over two of the surface's atoms (the etchant: Br₂; the proton's relay: none; the surface: bare InAs(110); the atoms to which its halves are drawn: In and As; the earlier steps' gas: Br₂)", "what_changes": "the number of earlier steps on that atom", "here": "2"}, {"series": "A molecule parts over two of the surface's atoms (the etchant: X₂; the proton's relay: none; the surface: bare InAs(110); the earlier steps: 2 × X₂ on one In; the atoms to which its halves are drawn: In and As)", "what_changes": "the halogen X", "here": "Br"}], "method": {"slab": "The slab was cut from the bulk crystal, with 5 atomic layers and a bare, relaxed back. The lowest 2 are held. For this record DFT relaxed all but the 24 held atoms of the slab's 64 (In₃₀As₃₀Br₄), in a periodic cell of 12.90 by 12.16 Å at 90° (1.57 nm²) that is 27.5 Å high.", "dft": "Plane-wave PAW DFT, with a cutoff of 510 eV (around which the plane waves fade out), a 2×2 mesh of k-points shifted from Γ by 0.5 and 0.5 of a step, Gaussian smearing of 0.01 eV and a dipole correction. Each gas is one molecule in a box, at the same cutoff. Structures were converged on r²SCAN+rVV10's own forces, to 0.03 eV/Å unless a doubt says otherwise, by our optimiser, in which a learned potential only chooses the next point. Each energy is then a single point with a search for lower electronic states, magnetic ones included. The values in HSE06-D3(BJ), rev-vdW-DF2 and RPBE are such single points on r²SCAN+rVV10's structures, and not those methods' own minima or saddles. RPBE has no dispersion term, so can put a state that dispersion binds, as it does a large adsorbed molecule, far too high.", "search": "Paths were searched with the potential PET-MAD (PET-MAD-S 1.6, learned from r²SCAN without spin), with D3(BJ) added. From 3 choices of reacting atoms it relaxed 103 poses with the bonds half made, tried to climb from 9 of them to saddles, and drove the bonds from 10 other starts, and found 15 paths, repeats included. 4 of the lowest paths were then tried in DFT. Each saddle has a negative curvature in DFT, and was followed down on both sides. A lower path, or another reaction altogether, may exist. Any barrier between the gas and the path's start wasn't searched for in DFT. Beside those counts, a second search from 27 new starts, with another learned potential, offered DFT one further path.", "zero_point_terms": "They are harmonic, from the vibrations of 12 atoms at and around the reacting bonds, with all the others held.", "warnings": "The optimiser's points go through the program's interface for dynamics, which can warn of a trajectory's energy whenever the search jumps to an unrelated structure. A real change of electronic state at a given structure shows against its single point, and is then listed as a doubt."}, "known_errors": ["This sort of step hasn't been checked against measurements. Where 17 saddles from the same search were set against experiments, mostly for small molecules on silicon and metals, r²SCAN+rVV10's energy from the gas was off by 0.38 eV on average (70% of their mean size), and too low in 16.", "In a random 44 steps with a whole barrier, a harder search from another seed moved that by a mean 0.04 eV (3%), and lowered no highest saddle by over 0.05 eV, but in two it found only a barrier 0.3 or 0.5 eV (5 or 48%) higher. Of eight with a partial or stray path, it lowered one by 1.05 eV (75% of those barriers' mean). Of 11 with no barrier, it gave a saddle in one. ", "Energies are electronic ones, extrapolated to no smearing, with no zero-point, thermal or entropy terms and no spin–orbit coupling. They hold for this slab and coverage, and the slab's size wasn't varied for this case.", "A surface that earlier steps prepared may not be in its lowest form. "], "doubts": ["In this step both of the molecule's halves form new bonds. A step in which one atom is taken and the rest escapes as a radical wasn't searched, and may be easier.", "Some of these results are doubtful; see the notes after them."], "reacting_bonds": {"mechanism_searched": "The molecule's Br goes to In. Its other Br is drawn towards As, but may end elsewhere.", "site_and_mechanism": "over two atoms that aren't bonded", "bonds_to_form": ["In49–Br65"], "bonds_to_break": ["Br65–Br66"], "pairs_that_the_search_drew_together": ["As60–Br66"]}, "outcome": "Two saddles were found on the path.", "values": [{"quantity": "barrier, for a later part of the step"}, {"quantity": "saddle's energy from the gas, for a later part of the step"}, {"quantity": "reverse barrier, for a part of the step"}, {"quantity": "reaction energy", "definition": "The energy of the path's end less that of the reactants apart. It's negative where the step releases energy. The product is the minimum in which this path ends, and may not be the lowest.", "eV": {"r²SCAN+rVV10": -2.95, "HSE06-D3(BJ)": -2.98, "rev-vdW-DF2": -2.73, "RPBE": -2.05}, "agreement": "The slab's 3 methods with dispersion agree on the sign, and span 0.25 eV, or 8% of r²SCAN+rVV10's value. RPBE, without dispersion, has the same sign as r²SCAN+rVV10.", "zero_point_term_to_add_eV": {"r²SCAN+rVV10": 0.01}}], "notes": ["A separate search over sites and conformers found no product of this equation alone that lies more than 0.05 eV below this path's.", "DFT's first path began with a bond already parted, and the way there raised its top to -1.19 eV from the reactants apart in r²SCAN+rVV10. It then tried the proposed paths that start whole and whose saddles lay below that. That gave a path whose saddles and end reach -2.56 eV, and whose end, which may be no minimum or may have reacted further, lies at -2.61 eV. It was less sound or not clearly better, so this record gives the first. The first's end lies at -2.95 eV."], "states": {"about": "All of these are r²SCAN+rVV10's, unless a key names another method. An atom's number is its place in the cell, and a bonded neighbour is any atom within about 1.3 times the sum of the covalent radii, which at a saddle can be a mere contact. Energies count from the surface before the step, with any arriving gas far away. An imaginary wavenumber is from DFT's curvature along a direction that the optimiser's model gave, so its size is a lower limit. A slab's gap and edges are those of the whole thin slab at its k-points, surface states and underside included, so they aren't the material's own. Those points omit Γ, so they can overstate even the slab's gap, and serve only to compare states. Where a molecule has no bound empty level, its LUMO is a state of its box. The dipole is the whole cell's, and is positive where its positive end is on top.", "in_order": [{"state": "the surface before the step", "is": "a minimum", "bonded_neighbours_Å": {"In49": "Br63 2.49, Br61 2.50, As55 2.72, As59 2.72", "As60": "In50 2.59, In54 2.60, In37 2.67"}, "bader_charges_e": {"In49": 1.21, "As60": -0.62}, "gap_eV": {"r²SCAN+rVV10": 1.62, "HSE06-D3(BJ)": 1.95}, "band_edges_from_the_vacuum_eV": {"r²SCAN+rVV10": {"highest_filled": -6.1, "lowest_empty": -4.48}, "HSE06-D3(BJ)": {"highest_filled": -6.26, "lowest_empty": -4.31}}, "dipole_e_Å": -0.58}, {"state": "the arriving gas", "is": "a molecule of Br₂", "lengths_Å": {"Br65–Br66": 2.29}, "bonded_neighbours_Å": {"Br65": "Br66 2.29", "Br66": "Br65 2.29"}, "bader_charges_e": {"Br65": 0.0, "Br66": 0.0}, "homo_lumo_gap_eV": {"r²SCAN+rVV10": 2.65, "HSE06-D3(BJ)": 3.71}}, {"state": "the path's start", "is": "a minimum", "energy_eV": -1.41, "lengths_Å": {"In49–Br65": 4.3, "Br65–Br66": 2.94, "As60–Br66": 4.05}, "bonded_neighbours_Å": {"In49": "Br61 2.48, As43 2.65, As59 2.66, As55 2.68", "As60": "In54 2.60, In50 2.60, In37 2.65", "Br65": "Br63 2.35", "Br66": "In53 2.57"}, "bader_charges_e": {"In49": 1.02, "As60": -0.58, "Br65": -0.02, "Br66": -0.49, "sum over the atoms from the gas": -0.51}, "gap_eV": {"r²SCAN+rVV10": 1.67, "HSE06-D3(BJ)": 2.01}, "dipole_e_Å": -0.83, "other_bonds_since_the_reactants": "As43–In49, In53–Br66 and Br63–Br65 formed, and In49–Br63 parted"}, {"state": "saddle 1", "is": "a saddle", "energy_eV": -1.19, "lengths_Å": {"In49–Br65": 3.52, "Br65–Br66": 2.62, "As60–Br66": 3.89}, "angles_deg": {"Br66–Br65–In49": 121}, "imaginary_wavenumber_per_cm": 59, "bonded_neighbours_Å": {"In49": "Br61 2.52, Br63 2.73, As59 2.69, As55 2.73, As43 2.97", "As60": "In54 2.59, In50 2.60, In37 2.67", "Br65": "Br66 2.62, Br63 2.77", "Br66": "Br65 2.62, In53 2.83"}, "bader_charges_e": {"In49": 1.16, "As60": -0.57, "Br65": -0.12, "Br66": -0.29, "sum over the atoms from the gas": -0.41}, "gap_eV": {"r²SCAN+rVV10": 1.15, "HSE06-D3(BJ)": 1.51}, "dipole_e_Å": -0.59, "other_bonds_since_the_reactants": "As43–In49, In53–Br66 and Br63–Br65 formed"}, {"state": "intermediate 1", "is": "a minimum", "energy_eV": -2.96, "lengths_Å": {"In49–Br65": 4.23, "Br65–Br66": 3.77, "As60–Br66": 4.75}, "bonded_neighbours_Å": {"In49": "Br63 2.49, Br61 2.51, As59 2.69, As55 2.77", "As60": "In54 2.56, In50 2.60, In37 2.71", "Br65": "In53 2.52", "Br66": "As58 2.36"}, "bader_charges_e": {"In49": 1.21, "As60": -0.52, "Br65": -0.56, "Br66": -0.36, "sum over the atoms from the gas": -0.92}, "gap_eV": {"r²SCAN+rVV10": 1.56, "HSE06-D3(BJ)": 1.92}, "dipole_e_Å": -0.81, "other_bonds_since_the_reactants": "In53–Br65 and As58–Br66 formed"}, {"state": "saddle 2", "is": "a saddle", "energy_eV": -2.91, "lengths_Å": {"In49–Br65": 3.22, "Br65–Br66": 4.03, "As60–Br66": 4.62}, "angles_deg": {"Br66–Br65–In49": 159}, "imaginary_wavenumber_per_cm": 34, "bonded_neighbours_Å": {"In49": "Br63 2.49, Br61 2.51, Br65 3.22, As59 2.67, As55 3.05", "As60": "In54 2.56, In50 2.60, In37 2.70", "Br65": "In53 2.59, In49 3.22", "Br66": "As58 2.37"}, "bader_charges_e": {"In49": 1.24, "As60": -0.53, "Br65": -0.56, "Br66": -0.37, "sum over the atoms from the gas": -0.94}, "gap_eV": {"r²SCAN+rVV10": 1.57, "HSE06-D3(BJ)": 1.92}, "dipole_e_Å": -0.73, "other_bonds_since_the_reactants": "In53–Br65 and As58–Br66 formed"}, {"state": "the path's end", "is": "a minimum", "energy_eV": -2.95, "lengths_Å": {"In49–Br65": 2.75, "Br65–Br66": 3.94, "As60–Br66": 4.61}, "bonded_neighbours_Å": {"In49": "Br63 2.48, Br61 2.50, Br65 2.75, As59 2.67", "As60": "In54 2.56, In50 2.60, In37 2.71", "Br65": "In53 2.71, In49 2.75", "Br66": "As58 2.37"}, "bader_charges_e": {"In49": 1.29, "As60": -0.55, "Br65": -0.55, "Br66": -0.38, "sum over the atoms from the gas": -0.92}, "gap_eV": {"r²SCAN+rVV10": 1.6, "HSE06-D3(BJ)": 1.96}, "dipole_e_Å": -0.62, "other_bonds_since_the_reactants": "In53–Br65 and As58–Br66 formed, and In49–As55 parted"}]}, "structures": {"about": "Positions in Å of the reacting groups and the atoms that hold them, with the vacuum along +z. The minima and saddles are r²SCAN+rVV10's. The slab is periodic in its plane, so two bonded atoms may be printed a cell apart.", "saddle 1": "In37 2.27 -3.02 12.89; As43 4.30 -1.30 12.99; In49 4.10 0.17 15.56; In50 4.34 -5.68 14.49; In53 -0.32 0.05 14.69; In54 0.15 -5.74 14.42; As55 6.37 1.49 14.78; As58 -2.09 -4.51 15.06; As59 1.97 1.50 14.60; As60 2.21 -4.37 15.19; Br61 4.79 -2.03 16.59; Br63 3.45 1.01 18.08; Br65 1.24 -0.55 17.47; Br66 -0.65 -2.09 16.51", "saddle 2": "In37 2.28 -2.98 12.91; As43 4.28 -1.24 13.06; In49 3.79 0.55 16.25; In50 4.31 -5.66 14.53; In53 -0.18 0.14 14.83; In54 0.38 -5.98 14.45; As55 6.31 1.57 14.88; As58 -2.15 -4.95 14.66; As59 2.01 1.72 14.64; As60 2.19 -4.34 15.24; Br61 4.82 -1.70 16.64; Br63 4.07 1.96 18.28; Br65 1.00 -0.91 16.89; Br66 -2.17 -3.35 16.40", "the path's end": "In37 2.29 -2.98 12.89; As43 4.27 -1.23 13.06; In49 3.26 0.34 16.61; In50 4.29 -5.66 14.52; In53 -0.21 0.21 14.72; In54 0.35 -5.96 14.44; As55 6.31 1.63 14.95; As58 -2.18 -4.96 14.67; As59 2.04 1.69 14.67; As60 2.17 -4.34 15.22; Br61 4.72 -1.69 16.66; Br63 3.84 1.86 18.49; Br65 0.82 -0.86 16.99; Br66 -2.17 -3.37 16.42"}, "notes_on_the_results": {"doubts": ["At the path's start Br65–Br66 parted already. No saddle was located for that, and one may lie higher.", "At saddle 1 none of the step's own bonds is clearly forming or breaking: each is either well beyond a bond's length or little changed by the unstable mode, in which Br66 moves most. So it's either a very loose saddle or that of another motion on the way, such as a group's turning. Values that rest on it are this path's, and a better path may lie lower."]}, "run_times": ["search for the lowest product with the learned potential PET-MAD and D3(BJ), 4 runs (62 to 66 atoms): 116 to 164 s each on 16 vCPUs (AMD EPYC, Intel Xeon).", "r²SCAN+rVV10 relaxation, with the learned potential PET-MAD choosing the steps, 10 runs (60 to 66 atoms): 49 to 488 s each on 16 vCPUs (AMD EPYC, AMD EPYC 9755, Intel Xeon, Intel Xeon 6975P-C).", "r²SCAN+rVV10 single point, with a search for lower electronic states, 18 runs (60 to 66 atoms): 110 to 245 s each on 16 vCPUs (AMD EPYC, AMD EPYC 9755, Intel Xeon, Intel Xeon 6975P-C).", "r²SCAN+rVV10 relaxation of a molecule in the DFT code, with the learned potential PET-MAD choosing the steps (2 atoms): 9 s on 8 vCPUs (AMD EPYC).", "r²SCAN+rVV10 single point of a molecule in the DFT code, with a search for lower electronic states (2 atoms): 12 s on 8 vCPUs (AMD EPYC).", "relaxations with the learned potential PET-MAD and D3(BJ) (64 atoms): 66 s on 8 vCPUs (AMD EPYC).", "search for the step's paths with the learned potential PET-MAD and D3(BJ) (66 atoms): 447 s on 16 vCPUs (AMD EPYC).", "starts for a second search with the learned potential PET-MAD and D3(BJ) (66 atoms): 119 s on 8 vCPUs (AMD EPYC).", "searches for saddles and their ends with a learned potential, and not DFT (66 atoms): 14 s on one shared H100.", "single points on a second search's paths with the learned potential PET-MAD and D3(BJ) (66 atoms): 40 s on 4 vCPUs (AMD EPYC).", "r²SCAN+rVV10 search for saddles and their ends in the DFT code, with the learned potential PET-MAD choosing the steps, 6 runs (66 atoms): 645 to 4,828 s each on 16 vCPUs (AMD EPYC, Intel Xeon 6975P-C, Intel Xeon Platinum 8124M).", "rev-vdW-DF2 single point of a molecule in the DFT code, with a search for lower electronic states (2 atoms): 9 s on 8 vCPUs (AMD EPYC).", "RPBE single point of a molecule in the DFT code, with a search for lower electronic states (2 atoms): 5 s on 8 vCPUs (AMD EPYC).", "HSE06-D3(BJ) single point of a molecule in the DFT code, with a search for lower electronic states (2 atoms): 8 s on 8 vCPUs (AMD EPYC).", "rev-vdW-DF2 single point, with a search for lower electronic states, 2 runs (64 to 66 atoms): 93 to 144 s each on 16 vCPUs (AMD EPYC, Intel Xeon 6975P-C).", "RPBE single point, with a search for lower electronic states, 2 runs (64 to 66 atoms): 115 to 129 s each on 16 vCPUs (Intel Xeon, Intel Xeon 6975P-C).", "HSE06-D3(BJ) single point, with a search for lower electronic states, 2 runs (64 to 66 atoms): 26 s each on one H100.", "rev-vdW-DF2 single points on 5 structures in the DFT code, with a search for lower electronic states (66 atoms): 635 s on 16 vCPUs (Intel Xeon 6975P-C).", "RPBE single points on 5 structures in the DFT code, with a search for lower electronic states (66 atoms): 656 s on 16 vCPUs (Intel Xeon 6975P-C).", "HSE06-D3(BJ) single points on 5 structures in the DFT code, with a search for lower electronic states (66 atoms): 118 s on one H100.", "r²SCAN+rVV10 force constants by finite differences in the DFT code, 9 runs (64 to 66 atoms): 1,750 to 3,011 s each on 16 vCPUs (AMD EPYC 9755, Intel Xeon 6975P-C).", "r²SCAN+rVV10 force constants by finite differences in the DFT code (2 atoms): 21 s on 8 vCPUs (AMD EPYC).", "ωB97M-V single point, with a search for lower electronic states, 2 runs (64 to 66 atoms): 77 to 79 s each on one H100.", "ωB97M-V single point of a molecule in the DFT code, with a search for lower electronic states (2 atoms): 19 s on 8 vCPUs (AMD EPYC).", "rev-vdW-DF2 single points on 3 structures in the DFT code, with a search for lower electronic states (66 atoms): 356 s on 16 vCPUs (Intel Xeon).", "RPBE single points on 3 structures in the DFT code, with a search for lower electronic states (66 atoms): 203 s on 16 vCPUs (AMD EPYC).", "HSE06-D3(BJ) single points on 3 structures in the DFT code, with a search for lower electronic states (66 atoms): 65 s on one H100.", "ωB97M-V single points on 3 structures in the DFT code, with a search for lower electronic states (66 atoms): 254 s on one H100."]}